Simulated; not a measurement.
{"formula": "Ni4As3SeS4", "space_group": "R3", "property": "Bader charges", "method": {"name": "r²SCAN, with Bader's analysis of the density", "program": "our DFT code", "known_error": "In our tests on over 100 crystals, our DFT code's and VASP's mean charges of an element differed by 0.01 e in the median, and by about 0.3 e at most, in perchlorates, where our DFT code's match a calculation with all the electrons."}, "notes": ["Sites are numbered by element in the order of the structure's list, and are given only where an element's atoms differ by 0.05 e or more.", "A Bader charge is not an oxidation state: in a salt it's usually smaller, and in an alloy it also counts how the atoms share the space.", "Our own script averages the atoms' charges, and gives any maximum of the density on a bond between two like atoms of a non-metal or metalloid to those atoms.", "Electrons between the atoms, as in an electride, count as an atom's unless the density has a maximum there.", "The remaining notes are on the crystal's structure and ground state.", "r²SCAN can give a metal moments that are too large, or that the real one lacks, and can choose the wrong order."], "caution": "The crystal's structure or ground state is in some doubt; see the notes after the results.", "structure": {"cell": {"a": 8.118, "c": 9.862}, "sites": [["Ni", "3a", 0, 0, 0], ["Ni", "9b", 0.0087, 0.509, 0.995], ["As", "9b", 0.0124, 0.2547, 0.8686], ["Se", "3a", 0, 0, 0.6091], ["S", "3a", 0, 0, 0.3806], ["S", "9b", 0.0931, 0.6815, 0.7907]], "relaxed_in": "r²SCAN", "starting_structure": "a calculated one, made by putting other elements into a structure from the Materials Project or the Crystallography Open Database and relaxing it with the learned potential PET-OMat"}, "values": {"mean_charges_e": {"Ni": 0.47, "As": 0.22, "Se": -0.14, "S": -0.6}, "charges_of_unlike_sites_e": {"Ni1": 0.38, "Ni2": 0.5, "S1": -0.45, "S2": -0.66}, "mean_basin_volumes_Å3": {"Ni": 10.9, "As": 17.6, "Se": 19.0, "S": 18.1}}, "ground_state": {"method": "r²SCAN", "program": "our DFT code", "energy_above_hull_meV_per_atom": 29, "magnetic_order": "ferrimagnetic", "kind_of_order_is_decided_in_this_method": false}, "notes_on_the_results": {"notes": ["The remaining notes are on the crystal's structure and ground state.", "The magnetic order is undecided, since most of the net moment is that of Ni spins, alone or in chains or layers, on which the other spins' couplings largely cancel, and no order was obtained that differs only in that these alternate.", "A non-collinear magnetic order, of which none was calculated, is likely to be lower.", "In its magnetic order, a distortion strains the crystal by up to 0.3%, which is averaged out in the structure that is given."]}, "run_times": {"this_property": ["Our DFT code, r²SCAN single point with Bader charges (12 atoms, 432 k-points, spin-polarised): 5.0 min on 16 vCPUs (AMD EPYC)."]}}